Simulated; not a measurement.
{"formula": "C24H28Co2", "space_group": "P-1", "property": "orbital make-up of the electronic states", "method": {"name": "r²SCAN+rVV10, with Löwdin's projections of the states", "program": "our DFT code", "known_error": "In our tests on 61 crystals, our DFT code and VASP agreed within 0.05 eV on a centre and 1 point on a share nine times in ten, but another choice of orbitals often changes a share by 10 to 60% of itself, and typically moves a centre by 0.1 eV, or by 0.3 for an early metal's d and 0.7 for a metal's p."}, "notes": ["Our DFT code projects the states on free atoms' orbitals, made orthogonal by Löwdin's method, and our own script averages over energy, so counts and shares are approximate.", "A shell's centre is the mean energy of the middle 80% of its filled states, over all its element's atoms, and its marks are the means around their 10% and 90% points. Its count includes its share of the bonds, so a formally empty shell has one too.", "Energies are from the valence-band top, and states are counted down to −12 eV, or −17 for C 2p. A shell may have gaps between its marks, so its centre is a mean and needn't be a level. Weight in a distant band can pull a mark far out, and the centre too.", "The shares of the highest filled and the lowest empty state are means over any states that are degenerate with them. Those within 0.3 eV can differ, since a flatter band nearby can outweigh that state.", "The rest of the states lies in shells that aren't named, such as most elements' outer s, or in no orbital, as between the atoms. Most metals' empty p shells aren't projected on, so their neighbours' counts and shares take in part of that weight.", "The remaining notes are on the crystal's structure and ground state.", "Without a U, the gap in r²SCAN+rVV10 of a compound with moments on an open d shell can be several times too narrow.", "r²SCAN+rVV10 can choose the wrong magnetic order, or give one to a crystal that really has none."], "structure": {"cell": {"a": 7.834, "b": 8.002, "c": 9.041, "alpha": 68.48, "beta": 83.83, "gamma": 62.23}, "sites": [["Co", "2i", 0.1112, 0.106, 0.2807], ["C", "2i", 0.0049, 0.903, 0.3481], ["C", "2i", 0.0507, 0.8995, 0.4999], ["C", "2i", 0.0691, 0.7217, 0.304], ["C", "2i", 0.1399, 0.8937, 0.7392], ["C", "2i", 0.1621, 0.7677, 0.6509], ["C", "2i", 0.1944, 0.3248, 0.1461], ["C", "2i", 0.2472, 0.1849, 0.0678], ["C", "2i", 0.2521, 0.8273, 0.891], ["C", "2i", 0.3041, 0.5495, 0.6941], ["C", "2i", 0.2916, 0.2166, 0.3035], ["C", "2i", 0.3672, 0.989, 0.1791], ["C", "2i", 0.4005, 0.0091, 0.3232], ["H", "2i", 0.0151, 0.36, 0.6399], ["H", "2i", 0.0523, 0.7628, 0.1755], ["H", "2i", 0.1, 0.4856, 0.0957], ["H", "2i", 0.1694, 0.9206, 0.9614], ["H", "2i", 0.2009, 0.2186, 0.9476], ["H", "2i", 0.2212, 0.6159, 0.3428], ["H", "2i", 0.2494, 0.4681, 0.655], ["H", "2i", 0.2899, 0.67, 0.9646], ["H", "2i", 0.2786, 0.2825, 0.3916], ["H", "2i", 0.3389, 0.4745, 0.8228], ["H", "2i", 0.3869, 0.839, 0.8675], ["H", "2i", 0.4397, 0.5322, 0.6378], ["H", "2i", 0.4269, 0.8494, 0.1568], ["H", "2i", 0.485, 0.8874, 0.4298]], "relaxed_in": "r²SCAN+rVV10", "starting_structure": "a measured one from the Crystallography Open Database"}, "values": {"filled_shells": {"Co 3d": {"electrons_per_atom": 7.6, "centre_eV": -1.97, "lower_mark_eV": -4.5, "upper_mark_eV": -0.8}, "C 2p": {"electrons_per_atom": 3.1, "centre_eV": -6.98, "lower_mark_eV": -12.1, "upper_mark_eV": -3.2}, "H 1s": {"electrons_per_atom": 0.6, "centre_eV": -7.32, "lower_mark_eV": -10.5, "upper_mark_eV": -5.2}}, "shares_within_0.3_eV_of_the_valence_band_top_percent": {"Co 3d": 56, "C 2p": 38, "H 1s": 1, "the rest": 4}, "shares_within_0.3_eV_of_the_conduction_band_bottom_percent": {"Co 3d": 52, "C 2p": 44, "H 1s": 2, "the rest": 3}, "shares_of_the_highest_filled_state_percent": {"Co 3d": 56, "C 2p": 38, "H 1s": 1, "the rest": 4}, "shares_of_the_lowest_empty_state_percent": {"Co 3d": 52, "C 2p": 42, "H 1s": 2, "the rest": 3}}, "ground_state": {"method": "r²SCAN+rVV10", "program": "our DFT code", "energy_above_hull_meV_per_atom": 156, "magnetic_order": "antiferromagnetic"}, "notes_on_the_results": {"notes": ["The remaining notes are on the crystal's structure and ground state.", "Its volume ends 5% smaller than in the measured structure from which it began. The calculation leaves out thermal and zero-point expansion."]}, "run_times": {"this_property": ["Our DFT code, r²SCAN+rVV10 single point with density of states (54 atoms, 48 k-points, 504-point k-mesh for the density of states, spin-polarised): 16 min on 16 vCPUs (AMD EPYC)."]}}